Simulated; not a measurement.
{"material": "amorphous Al₀.₇P₀.₃O₁.₈ on InAs", "family": "amorphous insulators on silicon, germanium and other cubic channels", "design": {"channel": "InAs", "host": "Al", "guest": "P", "share": 0.3, "nitrogen": 0}, "what": "one cell of amorphous Al₀.₇P₀.₃O₁.₈", "formula": "Al28O72P12", "method": "Quenched from the melt with the learned potential PET-MAD, which also gave the vibrations, and relaxed with its cell in r²SCAN (our DFT code). The gap with vibrations is from one snapshot, so its difference from the gap at rest is noisy. A gap is at Γ. It passes over one filled level for every 20 anions, and up to as many empty ones that are spread over fewer than ten atoms. The optical permittivity is from r²SCAN in VASP.", "check_against_measurements": {"summary": "This method failed its check, against internal photoemission from one group on 12 channels and photoemission from seven groups on silicon. Between channels, a change in the insulator's conduction edge over the channel's valence edge was 0.68 eV off (root mean square), where 0.5 was allowed and predicting no change gives 0.70. A change of insulator was 0.69 eV off for electrons, against 0.64, and 0.87 for holes, against 0.92. Without silica, both were about twice as far off as predicting no change. Against internal photoemission, the conduction edges of insulators other than silica lay 0.5 eV too low on silicon, on average, and 0.5 eV too high on germanium. Barriers for holes were 0.7 eV too high on average, and Al₂O₃'s and HfO₂'s on silicon 0.9 to 2.3 eV too high. Nine of the alloy channels weren't compared, SiGe among them. The channel's gap, which the barrier for electrons subtracts, is unchecked, as are the density, the permittivity and the bonds.", "properties": {}}, "caveats": ["By our own rule, a cell is partly crystallised if its cations' strongest Bragg peak is over half a perfect crystal's. Glassy ones have 0.15 to 0.4 of it, and some lie between.", "The hybrid's gaps of these glasses can miss those of real films by about 2 eV either way. Silica's is 9.9 eV against a measured 8.9 (Afanas'ev and Stesmans, 2000)."], "quench_ps": 14.4, "partly_crystallised": false, "density_g_cm3": 2.372, "optical_permittivity_zz": 2.227, "gap_ev": {"r2scan": 5.166, "hse06": 6.255, "dielectric_dependent_pbe0": 9.044, "dielectric_dependent_pbe0_with_vibrations": 8.701}, "cations": {"Al": {"anions_around": 4.214, "median_bond_angstrom": 1.784}, "P": {"anions_around": 4.0, "median_bond_angstrom": 1.532}}, "largest_force_left_ev_angstrom": 0.042, "structure_from_learned_potential": {"lattice_angstrom": [[11.717, 0.0, 0.0], [0.0, 11.717, 0.0], [0.0, 0.0, 11.717]], "sites_fractional": [["Al", 0.0384, 0.1578, 0.6659], ["O", 0.6568, 0.6999, 0.963], ["P", 0.3956, 0.4078, 0.3358], ["O", 0.4, 0.205, 0.6672], ["P", 0.9785, 0.5691, 0.3455], ["Al", 0.6265, 0.3441, 0.3177], ["Al", 0.2828, 0.3048, 0.6854], ["O", 0.0086, 0.5986, 0.0401], ["O", 0.6009, 0.0689, 0.046], ["O", 0.2478, 0.1082, 0.464], ["O", 0.5425, 0.1504, 0.8153], ["Al", 0.7075, 0.8412, 0.6369], ["P", 0.4308, 0.1139, 0.7564], ["O", 0.7052, 0.2445, 0.4004], ["O", 0.6877, 0.8306, 0.7913], ["O", 0.9908, 0.3344, 0.6938], ["O", 0.6614, 0.5648, 0.5497], ["P", 0.8813, 0.4, 0.6832], ["O", 0.5618, 0.7868, 0.6119], ["Al", 0.4388, 0.253, 0.1663], ["O", 0.173, 0.2377, 0.9906], ["O", 0.2461, 0.6277, 0.5409], ["Al", 0.6955, 0.1281, 0.2919], ["Al", 0.2955, 0.5101, 0.8625], ["O", 0.8303, 0.6762, 0.8425], ["O", 0.8134, 0.7275, 0.6234], ["O", 0.2965, 0.3573, 0.8275], ["O", 0.0604, 0.2184, 0.208], ["O", 0.1852, 0.5222, 0.9598], ["O", 0.0756, 0.5635, 0.4307], ["Al", 0.1738, 0.1716, 0.1273], ["P", 0.3135, 0.6422, 0.6489], ["O", 0.9857, 0.0037, 0.1897], ["O", 0.2481, 0.5854, 0.7458], ["O", 0.9065, 0.1413, 0.5737], ["Al", 0.8014, 0.5978, 0.5434], ["Al", 0.2081, 0.4953, 0.4697], ["O", 0.8623, 0.7892, 0.0844], ["P", 0.0022, 0.9059, 0.658], ["O", 0.9482, 0.9073, 0.5384], ["O", 0.1451, 0.3509, 0.4074], ["O", 0.395, 0.39, 0.2041], ["Al", 0.9365, 0.0239, 0.8727], ["Al", 0.5714, 0.1874, 0.9557], ["O", 0.7201, 0.9666, 0.5685], ["O", 0.0086, 0.4166, 0.9212], ["Al", 0.2403, 0.2593, 0.4806], ["Al", 0.4313, 0.8715, 0.624], ["Al", 0.7247, 0.7562, 0.0953], ["P", 0.0667, 0.951, 0.102], ["O", 0.3626, 0.2922, 0.3884], ["Al", 0.0359, 0.2652, 0.9194], ["O", 0.0895, 0.0029, 0.663], ["O", 0.6204, 0.8597, 0.1012], ["P", 0.7048, 0.5043, 0.1215], ["Al", 0.5658, 0.6333, 0.6314], ["Al", 0.8365, 0.2449, 0.4817], ["O", 0.2465, 0.9475, 0.3232], ["Al", 0.3286, 0.0151, 0.2124], ["O", 0.0341, 0.6046, 0.8273], ["O", 0.0127, 0.152, 0.82], ["O", 0.9852, 0.6724, 0.2677], ["O", 0.1844, 0.018, 0.1169], ["O", 0.8004, 0.4789, 0.0351], ["O", 0.4197, 0.5621, 0.91], ["O", 0.3629, 0.9288, 0.5067], ["O", 0.6201, 0.0053, 0.249], ["O", 0.8651, 0.5753, 0.412], ["O", 0.5942, 0.4929, 0.0491], ["O", 0.8138, 0.3609, 0.5771], ["O", 0.5725, 0.2299, 0.2313], ["O", 0.2761, 0.394, 0.5689], ["O", 0.0904, 0.8256, 0.1204], ["O", 0.1704, 0.2214, 0.6304], ["Al", 0.8165, 0.3625, 0.942], ["O", 0.4397, 0.9601, 0.1295], ["O", 0.8247, 0.059, 0.368], ["P", 0.3191, 0.0103, 0.4157], ["P", 0.708, 0.7138, 0.8395], ["O", 0.4161, 0.0542, 0.3397], ["O", 0.0337, 0.9765, 0.979], ["O", 0.4434, 0.2526, 0.0103], ["O", 0.3153, 0.166, 0.1732], ["O", 0.9118, 0.9372, 0.7518], ["O", 0.898, 0.5331, 0.6545], ["O", 0.3342, 0.1195, 0.8479], ["O", 0.8005, 0.157, 0.1815], ["O", 0.9797, 0.4609, 0.2694], ["O", 0.5205, 0.4326, 0.3707], ["O", 0.6981, 0.2641, 0.973], ["Al", 0.556, 0.5809, 0.9349], ["Al", 0.9265, 0.1261, 0.264], ["O", 0.0369, 0.7826, 0.6865], ["O", 0.9323, 0.2462, 0.3677], ["O", 0.4452, 0.9933, 0.712], ["O", 0.6226, 0.6206, 0.7871], ["Al", 0.0385, 0.3307, 0.3095], ["O", 0.9088, 0.2536, 0.9976], ["Al", 0.8451, 0.0115, 0.5094], ["Al", 0.7948, 0.1562, 0.0327], ["P", 0.0581, 0.5399, 0.9364], ["Al", 0.9825, 0.7187, 0.1262], ["O", 0.8084, 0.3938, 0.7932], ["O", 0.7113, 0.6256, 0.169], ["O", 0.8115, 0.0462, 0.9412], ["O", 0.7096, 0.4218, 0.2206], ["Al", 0.9373, 0.6733, 0.7305], ["O", 0.4304, 0.5802, 0.6408], ["O", 0.3374, 0.7681, 0.677], ["P", 0.5698, 0.9741, 0.1336], ["Al", 0.3138, 0.2443, 0.9285], ["O", 0.3176, 0.5063, 0.3642]]}, "structure_after_r2scan": {"lattice_angstrom": [[11.7, 0.264, -0.47], [0.264, 11.633, 0.07], [-0.47, 0.07, 11.75]], "sites_fractional": [["Al", 0.0415, 0.1203, 0.6788], ["O", 0.6536, 0.718, 0.9591], ["P", 0.4109, 0.4279, 0.3213], ["O", 0.3833, 0.1894, 0.6627], ["P", 0.9656, 0.5678, 0.3538], ["Al", 0.6386, 0.3542, 0.3058], ["Al", 0.2626, 0.2913, 0.6746], ["O", 0.0436, 0.6029, 0.063], ["O", 0.5918, 0.0618, 0.0493], ["O", 0.2526, 0.1316, 0.4601], ["O", 0.5345, 0.1475, 0.8198], ["Al", 0.6974, 0.845, 0.6298], ["P", 0.4235, 0.1045, 0.7595], ["O", 0.7255, 0.2545, 0.3924], ["O", 0.6817, 0.8414, 0.7838], ["O", 0.9887, 0.3526, 0.7593], ["O", 0.6593, 0.5605, 0.5517], ["P", 0.8789, 0.4028, 0.7003], ["O", 0.5532, 0.786, 0.605], ["Al", 0.4318, 0.2621, 0.163], ["O", 0.1658, 0.2292, 0.9749], ["O", 0.2467, 0.6314, 0.5247], ["Al", 0.7061, 0.1356, 0.2854], ["Al", 0.2947, 0.5052, 0.8513], ["O", 0.8269, 0.6821, 0.8511], ["O", 0.8035, 0.7284, 0.6284], ["O", 0.2913, 0.3526, 0.815], ["O", 0.0523, 0.2215, 0.1933], ["O", 0.206, 0.5213, 0.9618], ["O", 0.0648, 0.5432, 0.4439], ["Al", 0.167, 0.1779, 0.1165], ["P", 0.3113, 0.6377, 0.6403], ["O", 0.9941, 0.0041, 0.1923], ["O", 0.2426, 0.5761, 0.7255], ["O", 0.9136, 0.1254, 0.5748], ["Al", 0.795, 0.6022, 0.5461], ["Al", 0.2125, 0.4989, 0.4537], ["O", 0.8714, 0.7906, 0.0863], ["P", 0.0006, 0.8849, 0.6677], ["O", 0.9477, 0.8916, 0.5439], ["O", 0.1705, 0.3627, 0.3569], ["O", 0.3886, 0.4049, 0.1923], ["Al", 0.929, 0.0143, 0.876], ["Al", 0.5593, 0.1841, 0.9616], ["O", 0.7184, 0.964, 0.5528], ["O", 0.0289, 0.4136, 0.9685], ["Al", 0.273, 0.2763, 0.4383], ["Al", 0.4221, 0.8669, 0.6301], ["Al", 0.7342, 0.7615, 0.0957], ["P", 0.0734, 0.9479, 0.1098], ["O", 0.4011, 0.3085, 0.3803], ["Al", 0.0218, 0.2733, 0.8968], ["O", 0.0955, 0.9715, 0.6788], ["O", 0.6229, 0.8567, 0.1223], ["P", 0.7094, 0.5102, 0.1148], ["Al", 0.5636, 0.6309, 0.6283], ["Al", 0.8599, 0.2408, 0.4804], ["O", 0.2392, 0.9675, 0.3238], ["Al", 0.3286, 0.0226, 0.2178], ["O", 0.0286, 0.5921, 0.8481], ["O", 0.9986, 0.135, 0.8208], ["O", 0.9841, 0.673, 0.2814], ["O", 0.1863, 0.0208, 0.1164], ["O", 0.7908, 0.4799, 0.0215], ["O", 0.4213, 0.5646, 0.8854], ["O", 0.3464, 0.9373, 0.517], ["O", 0.6243, 0.0147, 0.2573], ["O", 0.8562, 0.5862, 0.4171], ["O", 0.5891, 0.5145, 0.0495], ["O", 0.8452, 0.3504, 0.5847], ["O", 0.5744, 0.2401, 0.2259], ["O", 0.2656, 0.3782, 0.5521], ["O", 0.1042, 0.8238, 0.1433], ["O", 0.1429, 0.2158, 0.6618], ["Al", 0.7878, 0.3605, 0.9321], ["O", 0.439, 0.963, 0.1421], ["O", 0.8365, 0.0603, 0.3645], ["P", 0.3158, 0.0215, 0.4201], ["P", 0.7041, 0.725, 0.8391], ["O", 0.4174, 0.0534, 0.3535], ["O", 0.0308, 0.9596, 0.9851], ["O", 0.4306, 0.2503, 0.0098], ["O", 0.3104, 0.1764, 0.1784], ["O", 0.9116, 0.9248, 0.7538], ["O", 0.8923, 0.5331, 0.6646], ["O", 0.331, 0.1097, 0.8471], ["O", 0.8056, 0.1612, 0.1763], ["O", 0.955, 0.4622, 0.2757], ["O", 0.5371, 0.4575, 0.3453], ["O", 0.6832, 0.2627, 0.9733], ["Al", 0.5522, 0.5976, 0.9267], ["Al", 0.9362, 0.1247, 0.2645], ["O", 0.034, 0.7597, 0.6989], ["O", 0.9581, 0.2398, 0.3733], ["O", 0.4462, 0.9809, 0.7237], ["O", 0.6202, 0.6306, 0.786], ["Al", 0.0373, 0.3329, 0.2949], ["O", 0.8964, 0.256, 0.973], ["Al", 0.8456, 0.0027, 0.5051], ["Al", 0.799, 0.1576, 0.0265], ["P", 0.0744, 0.5334, 0.9598], ["Al", 0.9957, 0.72, 0.1398], ["O", 0.7842, 0.3992, 0.7849], ["O", 0.7313, 0.6275, 0.1658], ["O", 0.8077, 0.041, 0.9434], ["O", 0.7203, 0.4203, 0.2091], ["Al", 0.9312, 0.6654, 0.747], ["O", 0.4308, 0.575, 0.6355], ["O", 0.3329, 0.7623, 0.6761], ["P", 0.5692, 0.9746, 0.1441], ["Al", 0.3008, 0.2385, 0.9181], ["O", 0.3289, 0.5188, 0.3625]]}, "run_times": ["r²SCAN and HSE06 on the channel's crystal in our DFT code (8 atoms): 52 s on 16 vCPUs (AMD EPYC).", "melt, quench and vibrations of the glass with PET-MAD, 6 runs (112 atoms): 2,508 to 2,716 s each on 4 vCPUs (AMD EPYC).", "r²SCAN relaxation of the glass in our DFT code, 6 runs (112 atoms): 93 to 296 s each on 16 vCPUs (AMD EPYC, Intel Xeon).", "levels of the glass in our DFT code, once with HSE06 and twice with dielectric-dependent PBE0, 6 runs (112 atoms): 156 to 320 s each on 16 vCPUs (AMD EPYC).", "melt and quench of the insulator on the channel with PET-MAD, 10 runs (279 atoms): 1,210 to 2,333 s each on 16 vCPUs (AMD EPYC).", "r²SCAN relaxation of the stack in our DFT code, 10 runs (279 atoms): 258 to 650 s each on 16 vCPUs (AMD EPYC, Intel Xeon)."]}